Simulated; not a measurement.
{"formula": "Mo3CrB4", "space_group": "Imm2", "property": "magnetic ground state among collinear orders", "method": {"name": "r²SCAN", "program": "dft", "known_error": "On metals of V to Ni other than oxides and halides in our tests, it told rightly whether a magnet has a net moment or is an antiferromagnet in 82 of 96, made strong magnets' net moments 14% too large on average, and gave moments to 13 of 22 that have no magnetic order. Its competing phases and elements may have used any of our builds. Put on one zero, their energies agreed within 0.13 meV per atom in nine of ten, but about one magnetic run in fifty ended in another state."}, "notes": ["The moments are spins alone, and a site's is that within a sphere whose radius is about 0.4 of its atom's shortest bond.", "A label such as Mo3 counts that element's sites, in the structure's order.", "r²SCAN puts the magnetic metals Cr, Fe and Co too low in energy beside many of their compounds, so one that has been made can seem unstable, most of all where that element is among its competing phases.", "Plain r²SCAN's moments in the antiferromagnetic metals that we tested were about right where the measured ones are large, but 1 to 2 μB too high where those are about 2 μB or less. Plain r²SCAN also gives moments, small or large, to many metals that have no magnetic order."], "caution": "Some of these results are doubtful; see the notes after them.", "values": {"magnetic_order": "antiferromagnetic", "kind_of_order_is_decided_in_this_method": true, "net_moment_μB_per_formula_unit": 0.0, "site_moments_μB": {"Mo3": [0.03, -0.03], "Cr": [1.55, -1.55]}, "list_of_orders": [{"order": "spins opposed in 3/4 of the Cr–Cr pairs at 3.10 Å and half at 8.60 Å", "energy_meV_per_magnetic_atom": -88}, {"order": "the ground state's order (spins opposed in all of the Cr–Cr pairs at 3.10 Å and half at 8.60 Å)", "energy_meV_per_magnetic_atom": -88}, {"order": "spins opposed in half of the Cr–Cr pairs at 3.10 Å and half at 8.60 Å", "energy_meV_per_magnetic_atom": -81}, {"order": "spins opposed in 1/4 of the Cr–Cr pairs at 3.10 Å and 1/4 at 8.60 Å", "energy_meV_per_magnetic_atom": -16.9}, {"order": "parallel spins", "energy_meV_per_magnetic_atom": 0}]}, "structure": {"cell": {"a": 3.08, "b": 3.09, "c": 16.667}, "sites": [["Mo", "2a", 0, 0, 0], ["Mo", "2a", 0, 0, 0.3934], ["Mo", "2b", 0, 0.5, 0.6476], ["Cr", "2b", 0, 0.5, 0.2536], ["B", "2a", 0, 0, 0.5445], ["B", "2a", 0, 0, 0.8489], ["B", "2b", 0, 0.5, 0.1072], ["B", "2b", 0, 0.5, 0.7883]], "relaxed_in": "r²SCAN", "starting_structure": "a calculated one from the Open Quantum Materials Database"}, "ground_state": {"method": "r²SCAN", "program": "dft", "energy_above_hull_meV_per_atom": 12}, "notes_on_the_results": {"notes": ["By their coarse meshes of k-points, the list's energies can be several meV off.", "Spins are opposed in all of the Cr–Cr pairs at 3.09 Å and in none at 4.36 Å. The spins form alternating (110) layers, 2.2 Å apart.", "This is the lowest state found from 13 collinear starts. The list's distances and energies, per Cr, are from rougher runs with fewer k-points, on the structure relaxed from parallel spins. With the two compared states relaxed and with the full k-points, this state lies 93 meV per Cr below parallel spins. The order that is lowest in the list has no final run to set against this one, so the pattern of the opposed spins is in doubt. The list leaves out further states, from −63 up."]}}